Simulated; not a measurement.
{"title": "Ligand's removal by adsorbed hydrogen, on bare Cu(111): first HNMe₂ dissociates at a bond to H; and in this step the two parts join again and leave", "sort": "ligand's removal by adsorbed hydrogen", "process": "Steps of this sort occur in the reducing step of a metal's deposition. These molecules and this surface are one of many combinations that were calculated for comparison, and need not be a working process.", "equation": "NMe₂* + H* → HNMe₂", "notation": "A star marks what is bound to the surface.", "surface": "bare Cu(111), carrying the product of HNMe₂ → NMe₂* + H*", "molecules": ["HNMe₂, dimethylamine"], "series": [{"series": "on several surfaces: first HNMe₂ dissociates at a bond to H; and in this step the two parts join again and leave", "what_changes": "the surface", "here": "bare Cu(111)"}, {"series": "on bare Cu(111): first HL dissociates at a bond to H; and in this step the two parts join again and leave", "what_changes": "the ligand L", "here": "NMe₂"}], "method": {"slab": "The slab was cut from the bulk crystal, with 4 atomic layers. The lowest 2 are held at the bulk's places. The cell has r²SCAN+rVV10's own lattice constants. For this record DFT relaxed all but the 32 held atoms of the slab's 74 (Cu₆₄C₂H₇N), in a periodic cell of 10.07 by 10.07 Å at 120° (0.88 nm²) that is 22.5 Å high.", "dft": "Plane-wave PAW DFT in our DFT code, with a cutoff of 510 eV (around which the plane waves fade out), a 4×4 mesh of k-points shifted from Γ by 0.5 and 0.5 of a step, Gaussian smearing of 0.2 eV and a dipole correction. Each gas is one molecule in a box, at the same cutoff. Structures were converged on r²SCAN+rVV10's own forces, to 0.03 eV/Å unless a doubt says otherwise, by our optimiser, in which a learned potential only chooses the next point. Each energy is then a single point with a search for lower electronic states, magnetic ones included. The values in rev-vdW-DF2 and RPBE are such single points on r²SCAN+rVV10's structures, and not those methods' own minima or saddles. RPBE has no dispersion term, so can put a state that dispersion binds, as it does a large adsorbed molecule, far too high.", "search": "Paths were searched with the potential PET-MAD (PET-MAD-S 1.6, learned from r²SCAN without spin), with D3(BJ) added. From 1 choice of reacting atoms it relaxed 190 poses with the bonds half made, tried to climb from 2 of them to saddles, and drove the bonds from 20 other starts, and found 22 paths, repeats included. A second learned potential made 115 further searches for saddles. 2 of the lowest paths were then tried in DFT. The record gives one that runs downhill from the gas if there is one, and otherwise the lowest, preferring those without side reactions. Each saddle has a negative curvature in DFT, and was followed down on both sides. A lower path, or another reaction altogether, may exist.", "zero_point_terms": "They are harmonic, from the vibrations of 14 atoms at and around the reacting bonds, with all the others held. Each is for r²SCAN+rVV10's own states, and needn't suit a method whose value is between others.", "warnings": "The optimiser's points go through the program's interface for dynamics, which can warn of a trajectory's energy whenever the search jumps to an unrelated structure. A real change of electronic state at a given structure shows against its single point, and is then listed as a doubt."}, "known_errors": ["Too few measurements were found to check this sort of step. Against the barrier to H₂'s desorption from Cu(111), derived from experiments, r²SCAN+rVV10 was 0.10 eV too high (11% of its size). On the same structures the error was 0.01 eV (1%) in rev-vdW-DF2, 0.01 eV (1%) in RPBE.", "In 97 random steps of this kind, searched with one potential, a second search with twice the tries found a path more than 0.1 eV lower, or one with no barrier, in 16, where barriers averaged 0.9 eV. Three slower ones hadn't ended, and neither search can find a mechanism that wasn't among its routes.", "On our structures, mostly of non-metals, VASP's single points repeated 133 of r²SCAN+rVV10's barriers to 0.008 eV on average (1% of their mean size), and 159 reaction energies to 0.012 eV (1%). A finer k-mesh moved such values by under 0.01 eV on average (under 1%), and by 0.17 eV at most.", "Energies are electronic ones, extrapolated to no smearing, with no zero-point, thermal or entropy terms and no spin–orbit coupling. They hold for this slab and coverage, and the slab's size wasn't varied for this case."], "reacting_bonds": {"site_and_mechanism": "from neighbouring sites", "bonds_to_form": ["H71–N66"], "bonds_free_to_break_or_stay": ["H71–Cu59", "H71–Cu60", "H71–Cu64", "N66–Cu56", "N66–Cu60"]}, "outcome": "One saddle was found on the path.", "values": [{"quantity": "barrier", "definition": "The energy of the saddle less that of the path's start.", "eV": {"r²SCAN+rVV10": 1.05, "rev-vdW-DF2": 0.86, "RPBE": 0.76}, "agreement": "The slab's 2 methods with dispersion span 0.19 eV, or 18% of r²SCAN+rVV10's value.", "zero_point_term_to_add_eV": {"r²SCAN+rVV10": -0.07}}, {"quantity": "reverse barrier", "definition": "The energy of the saddle less that of the path's end.", "eV": {"r²SCAN+rVV10": 1.63, "rev-vdW-DF2": 1.6, "RPBE": 1.73}, "agreement": "The slab's 2 methods with dispersion span 0.03 eV, or 2% of r²SCAN+rVV10's value.", "zero_point_term_to_add_eV": {"r²SCAN+rVV10": -0.28}}, {"quantity": "reaction energy", "definition": "The energy of the products apart less that of the surface before the step. It's negative where the step releases energy. The surface after was relaxed from this path's end, and may not be in its lowest form.", "eV": {"r²SCAN+rVV10": 0.44, "rev-vdW-DF2": 0.08, "RPBE": -1.0}, "agreement": "The slab's 2 methods with dispersion agree on the sign, and span 0.36 eV, or 82% of r²SCAN+rVV10's value. RPBE, without dispersion, has the opposite sign to r²SCAN+rVV10.", "zero_point_term_to_add_eV": {"r²SCAN+rVV10": 0.14}}, {"quantity": "reaction energy before anything leaves", "definition": "The energy of the path's end less that of the surface before the step.", "eV": {"r²SCAN+rVV10": -0.62, "rev-vdW-DF2": -0.77, "RPBE": -1.02}, "agreement": "The slab's 2 methods with dispersion agree on the sign, and span 0.15 eV, or 24% of r²SCAN+rVV10's value. RPBE, without dispersion, has the same sign as r²SCAN+rVV10.", "zero_point_term_to_add_eV": {"r²SCAN+rVV10": 0.21}}, {"quantity": "desorption energy of what leaves", "definition": "The energy of the products apart less that of the path's end. It includes the surface's relaxation afterwards, and no barrier to it was searched for.", "eV": {"r²SCAN+rVV10": 1.06, "rev-vdW-DF2": 0.85, "RPBE": 0.02}, "agreement": "The slab's 2 methods with dispersion agree on the sign, and span 0.21 eV, or 20% of r²SCAN+rVV10's value.", "zero_point_term_to_add_eV": {"r²SCAN+rVV10": -0.07}}], "rate_constants": {"about": "log₁₀ of rates in s⁻¹ over one saddle at one site, by harmonic transition-state theory. Each takes its method's energies, and r²SCAN+rVV10's quantum vibrations of the atoms that the zero-point terms cover, with those under 50 cm⁻¹ raised to that. The spread is that of the methods with dispersion. It isn't the whole error, since tunnelling, other paths, anharmonic motion and the other atoms' entropy are left out. None is given where a barrier is too low for the theory, or from a molecule that the method binds by under 3kT. They haven't been checked against measurements, and aren't rates of growth or etching.", "tables": [{"of": "From the path's start over the saddle.", "rates": [{"celsius": 100, "log10_per_second": {"r²SCAN+rVV10": 0.2, "rev-vdW-DF2": 2.8, "RPBE": 4.2}, "spread_in_decades": 2.6}, {"celsius": 200, "log10_per_second": {"r²SCAN+rVV10": 3.2, "rev-vdW-DF2": 5.2, "RPBE": 6.3}, "spread_in_decades": 2.0}, {"celsius": 300, "log10_per_second": {"r²SCAN+rVV10": 5.1, "rev-vdW-DF2": 6.8, "RPBE": 7.7}, "spread_in_decades": 1.7}, {"celsius": 400, "log10_per_second": {"r²SCAN+rVV10": 6.4, "rev-vdW-DF2": 7.9, "RPBE": 8.7}, "spread_in_decades": 1.5}]}, {"of": "Backwards from the path's end over the saddle. The molecule can desorb instead, so this doesn't rank gases by how readily they react.", "rates": [{"celsius": 100, "log10_per_second": {"r²SCAN+rVV10": -5.1, "rev-vdW-DF2": -4.7, "RPBE": null}, "spread_in_decades": 0.4}, {"celsius": 200, "log10_per_second": {"r²SCAN+rVV10": -1.1, "rev-vdW-DF2": -0.8, "RPBE": null}, "spread_in_decades": 0.3}, {"celsius": 300, "log10_per_second": {"r²SCAN+rVV10": 1.5, "rev-vdW-DF2": 1.8, "RPBE": null}, "spread_in_decades": 0.3}, {"celsius": 400, "log10_per_second": {"r²SCAN+rVV10": 3.3, "rev-vdW-DF2": 3.6, "RPBE": null}, "spread_in_decades": 0.3}]}]}, "notes": ["A separate search over sites and conformers found no product of this equation alone that lies more than 0.05 eV below this path's."], "states": {"about": "All of these are r²SCAN+rVV10's, unless a key names another method. An atom's number is its place in the cell, and a bonded neighbour is any atom within about 1.3 times the sum of the covalent radii, which at a saddle can be a mere contact. Energies count from the surface before the step, with any arriving gas far away. An imaginary wavenumber is from DFT's curvature along a direction that the optimiser's model gave, so its size is a lower limit. Where a molecule has no bound empty level, its LUMO is a state of its box. A d band's centre is taken from 10 eV below the Fermi level to 5 eV above. The dipole is the whole cell's, and is positive where its positive end is on top.", "in_order": [{"state": "the surface before the step", "is": "a minimum", "energy_eV": 0.0, "lengths_Å": {"H71–N66": 2.95, "H71–Cu59": 1.71, "H71–Cu60": 1.75, "H71–Cu64": 1.7, "N66–Cu56": 1.97, "N66–Cu60": 2.04}, "bonded_neighbours_Å": {"Cu56": "N66 1.97, 9 Cu at 2.50 to 2.60", "Cu59": "H71 1.71, 9 Cu at 2.49 to 2.55", "Cu60": "H71 1.75, N66 2.04, 9 Cu at 2.53 to 2.69", "Cu64": "H71 1.70, 9 Cu at 2.51 to 2.56", "N66": "C65 1.46, C67 1.46, Cu56 1.97, Cu60 2.04", "H71": "Cu64 1.70, Cu59 1.71, Cu60 1.75"}, "bader_charges_e": {"Cu56": 0.19, "Cu59": 0.08, "Cu60": 0.29, "Cu64": 0.08, "N66": -1.09, "H71": -0.3}, "work_function_eV": 4.27, "d_band_centres_from_the_fermi_level_eV": {"Cu56": -2.79, "Cu59": -2.87, "Cu60": -2.87, "Cu64": -2.87}, "dipole_e_Å": 0.33}, {"state": "the path's start", "is": "a minimum", "energy_eV": -0.04, "lengths_Å": {"H71–N66": 4.1, "H71–Cu59": 1.73, "H71–Cu60": 1.73, "H71–Cu64": 3.1, "N66–Cu56": 2.0, "N66–Cu60": 4.13}, "bonded_neighbours_Å": {"Cu56": "N66 2.00, 9 Cu at 2.52 to 2.60", "Cu59": "H71 1.73, 9 Cu at 2.49 to 2.56", "Cu60": "H71 1.73, 9 Cu at 2.50 to 2.57", "Cu64": "9 Cu at 2.47 to 2.53", "N66": "C65 1.47, C67 1.47, Cu56 2.00, Cu52 2.01", "H71": "Cu55 1.73, Cu59 1.73, Cu60 1.73"}, "bader_charges_e": {"Cu56": 0.2, "Cu59": 0.08, "Cu60": 0.08, "Cu64": -0.03, "N66": -1.09, "H71": -0.3}, "work_function_eV": 4.26, "dipole_e_Å": 0.34, "other_bonds_since_the_reactants": "Cu52–N66 and Cu55–H71 formed"}, {"state": "the saddle", "is": "a saddle", "energy_eV": 1.01, "lengths_Å": {"H71–N66": 1.77, "H71–Cu59": 2.37, "H71–Cu60": 1.73, "H71–Cu64": 3.48, "N66–Cu56": 1.96, "N66–Cu60": 2.81}, "angles_deg": {"Cu59–H71–N66": 178, "Cu60–H71–N66": 107, "Cu64–H71–N66": 133, "Cu56–N66–H71": 86, "Cu60–N66–H71": 36}, "imaginary_wavenumber_per_cm": 993, "bonded_neighbours_Å": {"Cu56": "N66 1.96, 9 Cu at 2.49 to 2.63", "Cu59": "9 Cu at 2.47 to 2.56", "Cu60": "H71 1.73, 9 Cu at 2.47 to 2.63", "Cu64": "9 Cu at 2.48 to 2.53", "N66": "C67 1.45, C65 1.45, Cu56 1.96", "H71": "Cu55 1.73, Cu60 1.73"}, "bader_charges_e": {"Cu56": 0.21, "Cu59": 0.03, "Cu60": 0.07, "Cu64": -0.03, "N66": -1.01, "H71": -0.1}, "work_function_eV": 4.23, "dipole_e_Å": 0.35, "other_bonds_since_the_reactants": "Cu55–H71 formed"}, {"state": "the path's end", "is": "a minimum", "energy_eV": -0.62, "lengths_Å": {"H71–N66": 1.02, "H71–Cu59": 4.02, "H71–Cu60": 2.95, "H71–Cu64": 4.74, "N66–Cu56": 2.13, "N66–Cu60": 3.37}, "bonded_neighbours_Å": {"Cu56": "N66 2.13, 9 Cu at 2.55 to 2.62", "Cu59": "9 Cu at 2.50 to 2.52", "Cu60": "9 Cu at 2.48 to 2.55", "Cu64": "9 Cu at 2.49 to 2.52", "N66": "H71 1.02, C67 1.47, C65 1.47, Cu56 2.13", "H71": "N66 1.02"}, "bader_charges_e": {"Cu56": 0.16, "Cu59": -0.04, "Cu60": -0.06, "Cu64": -0.04, "N66": -1.05, "H71": 0.37}, "work_function_eV": 3.78, "dipole_e_Å": 0.56}, {"state": "the surface after the step", "is": "a minimum", "bonded_neighbours_Å": {"Cu56": "9 Cu at 2.50 to 2.52", "Cu59": "9 Cu at 2.50 to 2.52", "Cu60": "9 Cu at 2.50 to 2.52", "Cu64": "9 Cu at 2.50 to 2.52"}, "bader_charges_e": {"Cu56": -0.03, "Cu59": -0.03, "Cu60": -0.03, "Cu64": -0.03}, "work_function_eV": 4.93, "dipole_e_Å": 0.0}, {"state": "the leaving gas", "is": "a molecule of C₂H₇N", "lengths_Å": {"H71–N66": 1.01}, "bonded_neighbours_Å": {"N66": "H71 1.01, C65 1.45, C67 1.45", "H71": "N66 1.01"}, "bader_charges_e": {"N66": -1.03, "H71": 0.34}, "homo_lumo_gap_eV": {"r²SCAN+rVV10": 5.14}}]}, "structures": {"about": "Positions in Å of the reacting groups and the atoms that hold them, with the vacuum along +z. The slab is periodic in its plane, so two bonded atoms may be printed a cell apart. The minima and saddles are r²SCAN+rVV10's.", "the path's start": "Cu52 1.24 3.66 12.29; Cu55 5.05 1.46 12.16; Cu56 3.76 3.66 12.28; Cu59 7.54 1.47 12.19; Cu60 6.29 3.63 12.19; Cu64 8.82 3.65 12.14; C65 2.51 2.46 14.71; N66 2.51 3.64 13.84; C67 2.52 4.81 14.73; H68 2.47 1.52 14.14; H69 3.42 2.43 15.33; H70 1.64 2.46 15.38; H71 6.28 2.18 13.14; H72 1.62 4.84 15.35; H73 2.56 5.75 14.16; H74 3.40 4.79 15.39", "the saddle": "Cu52 1.22 3.64 12.13; Cu55 5.08 1.43 12.13; Cu56 3.71 3.67 12.31; Cu59 7.54 1.46 12.19; Cu60 6.33 3.61 12.13; Cu64 8.81 3.65 12.14; C65 3.77 2.26 14.95; N66 4.37 3.29 14.11; C67 4.96 4.32 14.95; H68 3.42 1.42 14.35; H69 4.48 1.89 15.69; H70 2.90 2.67 15.49; H71 5.74 2.50 13.31; H72 4.18 4.87 15.48; H73 5.53 5.04 14.35; H74 5.64 3.89 15.70", "the path's end": "Cu52 1.22 3.64 12.12; Cu55 5.04 1.44 12.11; Cu56 3.76 3.64 12.32; Cu59 7.54 1.46 12.14; Cu60 6.31 3.63 12.11; Cu64 8.80 3.64 12.14; C65 2.82 2.79 15.09; N66 3.88 3.57 14.44; C67 4.03 4.89 15.09; H68 2.80 1.78 14.68; H69 2.97 2.73 16.18; H70 1.86 3.26 14.90; H71 4.76 3.07 14.55; H72 3.14 5.48 14.90; H73 4.89 5.41 14.67; H74 4.16 4.78 16.18"}, "run_times": ["search for the lowest product with the learned potential PET-MAD and D3(BJ), 2 runs (74 atoms): 76 to 380 s each on 16 vCPUs (AMD EPYC).", "first guesses at the step's saddles with the learned potential PET-MAD and D3(BJ), 2 runs (74 atoms): 221 to 402 s each on 16 vCPUs (AMD EPYC, Intel Xeon).", "relaxations with a learned potential, and not DFT, 2 runs (64 to 74 atoms): 4 to 19 s each on one shared H100.", "checks of the proposed structures with the learned potential PET-MAD and D3(BJ), 3 runs (74 atoms): 22 to 88 s each on 8 vCPUs (AMD EPYC).", "r²SCAN+rVV10 relaxation in our DFT code, with the learned potential PET-MAD choosing the steps, 8 runs (64 to 74 atoms): 60 to 238 s each on 16 vCPUs (AMD EPYC, Intel Xeon).", "r²SCAN+rVV10 single point in our DFT code, with a search for lower electronic states, 11 runs (64 to 74 atoms): 388 to 2,317 s each on 16 vCPUs (AMD EPYC, AMD EPYC 9755, Intel Xeon, Intel Xeon 6975P-C).", "r²SCAN+rVV10 relaxation of a molecule in our DFT code, with the learned potential PET-MAD choosing the steps, 3 runs (10 atoms): 24 to 73 s each on 8 vCPUs (AMD EPYC, Intel Xeon).", "r²SCAN+rVV10 single point of a molecule in our DFT code, with a search for lower electronic states, 3 runs (10 atoms): 20 to 111 s each on 8 vCPUs (AMD EPYC, Intel Xeon).", "search for the step's paths with the learned potential PET-MAD and D3(BJ) (74 atoms): 927 s on 16 vCPUs (AMD EPYC).", "searches for saddles and their ends with a learned potential, and not DFT, 3 runs (74 atoms): 4 to 68 s each on one shared H100.", "turning groups about their bonds, with no energies: 3 s on 4 vCPUs (AMD EPYC).", "r²SCAN+rVV10 search for saddles and their ends in our DFT code, with the learned potential PET-MAD choosing the steps (74 atoms): 3,432 s on 16 vCPUs (Intel Xeon).", "rev-vdW-DF2 single point of a molecule in our DFT code, with a search for lower electronic states (10 atoms): 18 s on 8 vCPUs (AMD EPYC).", "RPBE single point of a molecule in our DFT code, with a search for lower electronic states (10 atoms): 10 s on 8 vCPUs (AMD EPYC).", "rev-vdW-DF2 single point in our DFT code, with a search for lower electronic states (74 atoms): 226 s on 16 vCPUs (AMD EPYC).", "RPBE single point in our DFT code, with a search for lower electronic states (74 atoms): 498 s on 16 vCPUs (AMD EPYC).", "rev-vdW-DF2 single points on 4 structures in our DFT code, with a search for lower electronic states (74 atoms): 1,409 s on 16 vCPUs (AMD EPYC).", "RPBE single points on 4 structures in our DFT code, with a search for lower electronic states (74 atoms): 3,990 s on 16 vCPUs (Intel Xeon).", "r²SCAN+rVV10 force constants by finite differences in our DFT code, 5 runs (64 to 74 atoms): 537 to 9,409 s each on 16 vCPUs (AMD EPYC, Intel Xeon).", "r²SCAN+rVV10 force constants by finite differences in our DFT code (10 atoms): 187 s on 8 vCPUs (AMD EPYC)."]}